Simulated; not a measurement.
{"formula": "ZrTi2O6", "space_group": "P1", "property": "elastic stiffness", "method": {"name": "r²SCAN, from the stresses under strains of about 1% with the atoms relaxed, at 0 K", "program": "dft", "known_error": "In our tests of r²SCAN on semiconductors and insulators without moments, the bulk modulus was typically 6% from the measured one (167 crystals), and the shear modulus 4%, mostly too high (57)."}, "notes": ["The constants are the independent ones, in Voigt's notation, with x along a and y in the plane of a and b.", "The first three moduli are a polycrystal's, as Hill's means of Reuss's and Voigt's bounds, and they give the sound speeds and the Debye temperature. The hydrostatic bulk modulus is a single crystal's, in the limit of zero pressure. The minimum conductivity is Cahill's estimate of what vibrations alone would carry in the same solid fully disordered, at high temperature, and isn't the crystal's.", "An elastically stable crystal can still have unstable vibrations.", "The remaining notes are on the crystal's structure and ground state.", "In a wide-gap oxide of Ti, V, Nb, Ta, Mo or W, the gap in r²SCAN is typically 0 to 15% below the measured edge of absorption, by our tests."], "values": {"bulk_modulus_GPa": 176, "shear_modulus_GPa": 67.8, "young_modulus_GPa": 180, "poisson_ratio": 0.33, "elastically_stable": true, "elastic_constants_GPa": {"C11": 339, "C12": 162, "C13": 177, "C22": 220, "C23": 78.5, "C33": 328, "C44": 49.4, "C55": 100, "C66": 64.7, "C14": -4.0, "C15": 5.7, "C16": 0.6, "C24": 3.9, "C25": 34.0, "C26": -3.1, "C34": -0.3, "C35": 13.2, "C36": -4.8, "C45": -2.1, "C46": 14.4, "C56": 5.1}, "density_g_per_cm3": 4.79, "hydrostatic_bulk_modulus_GPa": 161, "bulk_modulus_bounds_GPa": [161, 191], "shear_modulus_bounds_GPa": [61.4, 74.2], "universal_anisotropy_index": 1.2, "bulk_over_shear_modulus": 2.6, "young_moduli_along_x_y_z_GPa": [166, 131, 233], "linear_compressibilities_along_x_y_z_per_TPa": [-0.19, 4.18, 2.23], "longitudinal_sound_speed_km_per_s": 7.46, "transverse_sound_speed_km_per_s": 3.76, "mean_sound_speed_km_per_s": 4.22, "debye_temperature_K": 566, "minimum_lattice_thermal_conductivity_W_per_m_K": 1.7}, "measured": ["Measured on ZrTi2O6 (srilankite, Pbcn): density 4.77 g/cm³."], "structure": {"cell": {"a": 4.721, "b": 5.544, "c": 15.002, "alpha": 89.94, "beta": 88.8, "gamma": 89.93}, "sites": [["Zr", "1a", 0, 0, 0], ["Zr", "1a", 0.0108, 0.9789, 0.3289], ["Zr", "1a", 0.4954, 0.1112, 0.5041], ["Zr", "1a", 0.9803, 0.595, 0.8342], ["Ti", "1a", 0.4764, 0.489, 0.664], ["Ti", "1a", 0.5022, 0.4764, 0.3324], ["Ti", "1a", 0.4988, 0.4731, 1.0024], ["Ti", "1a", 0.4814, 0.123, 0.8305], ["Ti", "1a", 0.5136, 0.1151, 0.1677], ["Ti", "1a", 0.9873, 0.6203, 0.5009], ["Ti", "1a", 1.0081, 0.6047, 0.1646], ["Ti", "1a", 0.9811, 0.9838, 0.6707], ["O", "1a", 0.186, 0.9127, 0.5623], ["O", "1a", 0.2023, 0.6887, 0.7183], ["O", "1a", 0.2315, 0.6754, 0.0566], ["O", "1a", 0.2268, 0.9047, 0.8852], ["O", "1a", 0.2505, 0.9011, 0.2165], ["O", "1a", 0.2469, 0.6807, 0.3939], ["O", "1a", 0.226, 0.1918, 0.7287], ["O", "1a", 0.2728, 0.4139, 0.2248], ["O", "1a", 0.2549, 0.421, 0.5584], ["O", "1a", 0.2598, 0.3918, 0.9027], ["O", "1a", 0.29, 0.1973, 0.3887], ["O", "1a", 0.309, 0.1849, 0.0624], ["O", "1a", 0.6663, 0.4175, 0.7723], ["O", "1a", 0.7154, 0.1908, 0.2729], ["O", "1a", 0.7207, 0.2028, 0.9309], ["O", "1a", 0.713, 0.1907, 0.6181], ["O", "1a", 0.7413, 0.4151, 0.4414], ["O", "1a", 0.7562, 0.4023, 0.1044], ["O", "1a", 0.7387, 0.686, 0.6071], ["O", "1a", 0.7535, 0.6922, 0.949], ["O", "1a", 0.7458, 0.9162, 0.7766], ["O", "1a", 0.7807, 0.9062, 0.117], ["O", "1a", 0.7817, 0.6683, 0.2739], ["O", "1a", 0.7845, 0.8968, 0.443]], "relaxed_in": "r²SCAN", "starting_structure": "a calculated one from the Materials Project"}, "ground_state": {"method": "r²SCAN", "program": "dft", "energy_above_hull_meV_per_atom": 32, "magnetic_order": "none"}, "run_times": {"this_property": ["r²SCAN relaxation in a fixed cell for the elastic constants, 12 runs (36 atoms, 48 k-points): from 3.0 min (7 steps) to 20 min (8 steps) on 4 vCPUs, summing to 72 min.", "r²SCAN relaxation in a fixed cell for the elastic constants (36 atoms, 48 k-points, 7 steps): 67 s on 16 vCPUs (AMD EPYC).", "Together these used 5.1 vCPU-hours."]}}